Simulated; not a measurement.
{"material": "amorphous Al₀.₉Ba₀.₁O₁.₀₅N₀.₂₆ on GaN", "family": "amorphous insulators on GaN and silicon carbide", "design": {"channel": "GaN", "host": "Al", "guest": "Ba", "share": 0.1, "nitrogen": 0.2}, "what": "one cell of amorphous Al₀.₉Ba₀.₁O₁.₀₅N₀.₂₆", "formula": "Al48Ba5N14O56", "method": "Quenched from the melt with the learned potential PET-MAD, which also gave the vibrations, and relaxed with its cell in r²SCAN (our DFT code). The gap with vibrations is from one snapshot, so its difference from the gap at rest is noisy. A gap is at Γ. It passes over one filled level for every 20 anions, and up to as many empty ones that are spread over fewer than ten atoms. Our DFT code is version 0.2.0, and VASP is version 6.6.1, in our patched build r10. PET-MAD gives forces in two ways, as the gradient of its energy and by a quicker direct prediction, which needn't agree with it. This cell was quenched with the gradient, and the glasses in the method's own check against measurements with the direct forces. The optical permittivity is from r²SCAN in VASP.", "check_against_measurements": {"summary": "Barriers for holes were compared with 18 photoemission values from three groups, mostly of simple oxides on GaN. A change of insulator within one group's values was 0.63 eV off, against 1.03 eV for predicting no change, but among the metal oxides alone it was hardly better than predicting no change. Barriers for electrons failed the same check (1.6 eV off, no better than no change), and oxynitrides, the interface's own dipole and the other properties are unchecked.", "properties": {"barrier for holes": {"bar": "missed, with an error in a change of 0.63 eV, where 0.5 was allowed and predicting no change gives 1.03", "least_change_taken_as_resolved": "0.65 eV"}}, "failed": {"barrier for electrons": "an error in a change of 1.63 eV, against a bar of 0.50 and 1.60 for predicting no change"}}, "known_limit": "Against 12 measured cases on GaN and SiC, ten of this method's conduction edges were within about 0.8 eV, as often high as low. MgO's was about 3 eV too low, and that of an oxide of Al and Ti 1.5 eV too high. So a change in the barrier for electrons between insulators was no better than predicting none.", "caveats": ["By our own rule, a cell is partly crystallised if its cations' strongest Bragg peak is over half a perfect crystal's. Glassy ones have 0.15 to 0.4 of it, and some lie between.", "The hybrid's gaps of these glasses can miss those of real films by about 2 eV either way. Silica's is 9.9 eV against a measured 8.9 (Afanas'ev and Stesmans, 2000), and MgO's barriers on GaN are 2.3 eV for holes and 0.1 for electrons, against a measured 1.2 and 2.8 (Supardan and colleagues, 2019)."], "quench_ps": 13.8, "partly_crystallised": false, "density_g_cm3": 3.286, "optical_permittivity_zz": 3.054, "gap_ev": {"r2scan": 3.114, "hse06": 3.996, "dielectric_dependent_pbe0": 5.388, "dielectric_dependent_pbe0_with_vibrations": 5.335}, "cations": {"Al": {"anions_around": 4.292, "median_bond_angstrom": 1.818}, "Ba": {"anions_around": 6.2, "median_bond_angstrom": 2.826}}, "largest_force_left_ev_angstrom": 0.031, "structure_from_learned_potential": {"lattice_angstrom": [[11.623, 0.0, 0.0], [0.0, 11.623, 0.0], [0.0, 0.0, 11.623]], "sites_fractional": [["O", 0.3143, 0.6766, 0.2434], ["O", 0.0627, 0.6011, 0.016], ["N", 0.574, 0.3418, 0.1815], ["O", 0.4846, 0.0803, 0.7129], ["Al", 0.1691, 0.3835, 0.3366], ["O", 0.3736, 0.2957, 0.0655], ["Al", 0.0772, 0.2142, 0.1893], ["O", 0.9975, 0.9175, 0.4337], ["Al", 0.3603, 0.538, 0.3052], ["O", 0.9237, 0.0156, 0.6438], ["O", 0.2526, 0.3379, 0.4855], ["O", 0.9294, 0.2833, 0.6068], ["Al", 0.4862, 0.8576, 0.7771], ["N", 0.8425, 0.8693, 0.8113], ["Al", 0.8549, 0.1128, 0.0566], ["N", 0.7368, 0.9814, 0.037], ["Al", 0.0871, 0.8799, 0.1415], ["Al", 0.3549, 0.3982, 0.9566], ["Al", 0.366, 0.0709, 0.8103], ["Al", 0.9664, 0.6139, 0.6413], ["Al", 0.4735, 0.6505, 0.6537], ["Ba", 0.6851, 0.1557, 0.5985], ["Al", 0.7626, 0.5148, 0.2229], ["Al", 0.4002, 0.1555, 0.6115], ["O", 0.0823, 0.0602, 0.7996], ["Al", 0.569, 0.9492, 0.0611], ["Al", 0.9655, 0.0185, 0.318], ["O", 0.1674, 0.9263, 0.014], ["Al", 0.2044, 0.6033, 0.5353], ["O", 0.8204, 0.9539, 0.2811], ["N", 0.7659, 0.2346, 0.0107], ["Al", 0.3195, 0.1513, 0.0729], ["O", 0.4391, 0.5133, 0.4354], ["N", 0.7531, 0.79, 0.5723], ["Ba", 0.3707, 0.9607, 0.3208], ["O", 0.1002, 0.9828, 0.2462], ["Al", 0.8651, 0.8655, 0.6515], ["Al", 0.5022, 0.3659, 0.7431], ["O", 0.333, 0.6286, 0.6069], ["O", 0.2811, 0.1095, 0.9263], ["O", 0.6318, 0.3019, 0.7802], ["O", 0.7633, 0.3179, 0.4474], ["Al", 0.2134, 0.1904, 0.456], ["Al", 0.3177, 0.8991, 0.9821], ["N", 0.5765, 0.9469, 0.2199], ["O", 0.4772, 0.5652, 0.2117], ["O", 0.0003, 0.3983, 0.3946], ["N", 0.9331, 0.1467, 0.2], ["O", 0.4532, 0.3027, 0.6064], ["O", 0.6587, 0.6731, 0.8948], ["O", 0.1816, 0.9085, 0.6198], ["Al", 0.4094, 0.6665, 0.1036], ["Al", 0.5958, 0.7941, 0.2399], ["O", 0.5138, 0.5169, 0.7462], ["O", 0.3425, 0.1174, 0.4792], ["O", 0.58, 0.9151, 0.885], ["O", 0.984, 0.7669, 0.6137], ["Ba", 0.8705, 0.7442, 0.3753], ["N", 0.8104, 0.3623, 0.2339], ["Al", 0.6154, 0.8404, 0.5107], ["O", 0.8594, 0.5429, 0.5445], ["Al", 0.179, 0.682, 0.3085], ["Al", 0.889, 0.3908, 0.5044], ["Al", 0.6478, 0.3488, 0.3405], ["O", 0.8411, 0.6267, 0.738], ["Al", 0.9555, 0.4359, 0.2495], ["Ba", 0.16, 0.3447, 0.721], ["Al", 0.7462, 0.6376, 0.6108], ["O", 0.7014, 0.1697, 0.2792], ["O", 0.3703, 0.1468, 0.2178], ["N", 0.9042, 0.581, 0.2198], ["O", 0.5142, 0.8173, 0.6303], ["N", 0.4476, 0.5302, 0.9927], ["O", 0.7363, 0.7592, 0.1801], ["O", 0.3226, 0.7547, 0.0171], ["Al", 0.5433, 0.4756, 0.1104], ["O", 0.3518, 0.9182, 0.8291], ["Al", 0.5246, 0.6006, 0.873], ["Al", 0.7084, 0.2765, 0.1423], ["Al", 0.1151, 0.4683, 0.0509], ["Al", 0.8442, 0.2235, 0.3147], ["O", 0.6328, 0.9856, 0.4572], ["N", 0.572, 0.7482, 0.385], ["O", 0.1617, 0.7341, 0.4512], ["Al", 0.6936, 0.682, 0.0481], ["Al", 0.4309, 0.285, 0.2248], ["O", 0.3823, 0.333, 0.8246], ["Al", 0.6768, 0.0192, 0.3135], ["O", 0.2778, 0.133, 0.7012], ["N", 0.7743, 0.0951, 0.8027], ["Al", 0.7259, 0.9636, 0.8773], ["O", 0.3246, 0.3899, 0.2801], ["O", 0.6042, 0.6005, 0.5721], ["O", 0.5089, 0.2924, 0.3842], ["Al", 0.5694, 0.5974, 0.4204], ["Al", 0.7204, 0.2227, 0.8685], ["O", 0.9053, 0.1288, 0.4209], ["Al", 0.9608, 0.675, 0.103], ["O", 0.9654, 0.0628, 0.9643], ["N", 0.105, 0.5509, 0.6441], ["Al", 0.0873, 0.8453, 0.5265], ["O", 0.6684, 0.509, 0.3472], ["O", 0.4178, 0.9912, 0.0489], ["Al", 0.8079, 0.8897, 0.1406], ["O", 0.8425, 0.6818, 0.997], ["Al", 0.4072, 0.3648, 0.4684], ["O", 0.6795, 0.5409, 0.099], ["Ba", 0.2149, 0.6745, 0.8293], ["O", 0.1603, 0.1594, 0.0779], ["Al", 0.809, 0.7189, 0.8557], ["N", 0.0888, 0.3849, 0.1798], ["O", 0.1483, 0.2233, 0.3267], ["Al", 0.9228, 0.0291, 0.8111], ["Al", 0.96, 0.1418, 0.5592], ["O", 0.4476, 0.7104, 0.8013], ["O", 0.0932, 0.7381, 0.2041], ["O", 0.5445, 0.7504, 0.0944], ["Al", 0.1222, 0.0679, 0.9563], ["O", 0.2043, 0.5407, 0.3785], ["O", 0.1117, 0.1386, 0.5577], ["O", 0.9455, 0.8393, 0.106], ["O", 0.2079, 0.4364, 0.9398], ["Al", 0.1589, 0.0429, 0.6702]]}, "structure_after_r2scan": {"lattice_angstrom": [[11.589, -0.226, -0.044], [-0.226, 11.421, 0.118], [-0.044, 0.118, 11.74]], "sites_fractional": [["O", 0.32, 0.6822, 0.245], ["O", 0.0618, 0.604, 0.0132], ["N", 0.5727, 0.3411, 0.1853], ["O", 0.48, 0.0669, 0.7127], ["Al", 0.1711, 0.3837, 0.3336], ["O", 0.3763, 0.2959, 0.066], ["Al", 0.079, 0.2126, 0.1884], ["O", 0.0003, 0.9203, 0.436], ["Al", 0.3645, 0.5412, 0.3039], ["O", 0.9218, 0.0183, 0.6441], ["O", 0.2569, 0.3366, 0.4831], ["O", 0.9298, 0.2822, 0.6048], ["Al", 0.4815, 0.869, 0.7704], ["N", 0.844, 0.8708, 0.811], ["Al", 0.8537, 0.1139, 0.0553], ["N", 0.7376, 0.9748, 0.0367], ["Al", 0.0888, 0.8854, 0.1466], ["Al", 0.3525, 0.3971, 0.9557], ["Al", 0.363, 0.0724, 0.814], ["Al", 0.966, 0.6103, 0.6433], ["Al", 0.474, 0.6527, 0.6533], ["Ba", 0.687, 0.1556, 0.6018], ["Al", 0.7637, 0.5172, 0.2202], ["Al", 0.3997, 0.15, 0.6122], ["O", 0.0826, 0.057, 0.8002], ["Al", 0.5678, 0.9409, 0.0605], ["Al", 0.9653, 0.0203, 0.3186], ["O", 0.1656, 0.9277, 0.0176], ["Al", 0.2039, 0.6005, 0.5336], ["O", 0.8181, 0.95, 0.2849], ["N", 0.7607, 0.2341, 0.0132], ["Al", 0.3195, 0.1487, 0.0747], ["O", 0.4421, 0.5122, 0.4324], ["N", 0.7545, 0.7894, 0.5723], ["Ba", 0.3779, 0.9544, 0.3299], ["O", 0.0999, 0.9896, 0.2487], ["Al", 0.8673, 0.865, 0.6523], ["Al", 0.502, 0.3664, 0.7454], ["O", 0.3347, 0.6259, 0.6021], ["O", 0.2803, 0.1112, 0.9277], ["O", 0.6303, 0.3019, 0.7828], ["O", 0.7622, 0.3152, 0.4462], ["Al", 0.2138, 0.1874, 0.4547], ["Al", 0.3143, 0.8989, 0.9832], ["N", 0.5754, 0.943, 0.2187], ["O", 0.4799, 0.5705, 0.2074], ["O", 0.9984, 0.3987, 0.3922], ["N", 0.931, 0.1469, 0.1983], ["O", 0.4574, 0.3003, 0.6091], ["O", 0.6592, 0.6755, 0.8946], ["O", 0.1838, 0.9073, 0.6218], ["Al", 0.4101, 0.6666, 0.0977], ["Al", 0.594, 0.7882, 0.2395], ["O", 0.5128, 0.5203, 0.7489], ["O", 0.3397, 0.1127, 0.4822], ["O", 0.5774, 0.9175, 0.8817], ["O", 0.9848, 0.7664, 0.6154], ["Ba", 0.872, 0.7393, 0.3778], ["N", 0.8089, 0.3633, 0.2326], ["Al", 0.618, 0.8396, 0.5102], ["O", 0.8574, 0.5411, 0.5467], ["Al", 0.1835, 0.6834, 0.3082], ["Al", 0.8895, 0.3906, 0.5021], ["Al", 0.6483, 0.3462, 0.3397], ["O", 0.8415, 0.6234, 0.7404], ["Al", 0.9567, 0.438, 0.2477], ["Ba", 0.1565, 0.3412, 0.7238], ["Al", 0.7464, 0.6343, 0.6138], ["O", 0.6997, 0.1676, 0.2773], ["O", 0.3648, 0.1424, 0.2201], ["N", 0.9081, 0.5845, 0.2196], ["O", 0.5155, 0.8191, 0.6277], ["N", 0.4464, 0.5321, 0.9928], ["O", 0.7337, 0.7525, 0.1831], ["O", 0.3191, 0.751, 0.0144], ["Al", 0.5407, 0.4748, 0.1103], ["O", 0.3445, 0.9168, 0.831], ["Al", 0.5209, 0.6063, 0.8721], ["Al", 0.7039, 0.2751, 0.1432], ["Al", 0.1169, 0.4719, 0.0498], ["Al", 0.8444, 0.2234, 0.3116], ["O", 0.631, 0.988, 0.4564], ["N", 0.5742, 0.7473, 0.3864], ["O", 0.1614, 0.7346, 0.4493], ["Al", 0.6949, 0.6847, 0.0461], ["Al", 0.4271, 0.2844, 0.2279], ["O", 0.3812, 0.3313, 0.8265], ["Al", 0.676, 0.0156, 0.3134], ["O", 0.2785, 0.1347, 0.703], ["N", 0.7762, 0.0986, 0.8048], ["Al", 0.7261, 0.9612, 0.8784], ["O", 0.3232, 0.3926, 0.2736], ["O", 0.604, 0.5955, 0.5737], ["O", 0.5064, 0.291, 0.3858], ["Al", 0.5755, 0.5947, 0.4231], ["Al", 0.7194, 0.2232, 0.8705], ["O", 0.9056, 0.1295, 0.4183], ["Al", 0.9642, 0.6777, 0.1014], ["O", 0.9649, 0.0727, 0.9617], ["N", 0.1033, 0.5484, 0.6432], ["Al", 0.0896, 0.8443, 0.5258], ["O", 0.6726, 0.5111, 0.3462], ["O", 0.4195, 0.9925, 0.0465], ["Al", 0.8077, 0.8881, 0.1454], ["O", 0.8441, 0.686, 0.9974], ["Al", 0.4114, 0.363, 0.4724], ["O", 0.6797, 0.5401, 0.0966], ["Ba", 0.2111, 0.6837, 0.8213], ["O", 0.1607, 0.1619, 0.0774], ["Al", 0.8098, 0.717, 0.8553], ["N", 0.0891, 0.3875, 0.1801], ["O", 0.146, 0.2225, 0.3277], ["Al", 0.9223, 0.0316, 0.8105], ["Al", 0.9606, 0.1423, 0.5551], ["O", 0.4448, 0.7148, 0.7976], ["O", 0.101, 0.7408, 0.2024], ["O", 0.5462, 0.7583, 0.0859], ["Al", 0.1217, 0.0708, 0.9564], ["O", 0.2063, 0.5405, 0.3782], ["O", 0.112, 0.1387, 0.5589], ["O", 0.9455, 0.8422, 0.114], ["O", 0.2061, 0.4359, 0.94], ["Al", 0.1571, 0.0416, 0.6717]]}, "run_times": ["r²SCAN and HSE06 on the channel's crystal in our DFT code (4 atoms): 11 s on 16 vCPUs (Intel Xeon).", "melt and quench of the insulator on the channel with PET-MAD, 10 runs (308 atoms): 879 to 1,975 s each on 16 vCPUs (AMD EPYC, Intel Xeon).", "r²SCAN relaxation of the stack in our DFT code, 10 runs (398 atoms): 389 to 859 s each on 16 vCPUs (AMD EPYC, Intel Xeon).", "melt, quench and vibrations of the glass with PET-MAD, on its energy's gradient, 6 runs (123 atoms): 2,345 to 4,300 s each on 4 vCPUs (AMD EPYC, Intel Xeon).", "r²SCAN relaxation of the glass in our DFT code, 6 runs (123 atoms): 107 to 914 s each on 16 vCPUs (AMD EPYC, Intel Xeon).", "levels of the glass in our DFT code, once with HSE06 and twice with dielectric-dependent PBE0, 6 runs (123 atoms): 154 to 340 s each on 16 vCPUs (AMD EPYC, Intel Xeon)."]}